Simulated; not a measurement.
{"series": "Wet etching of Si(NH₂)₃–SiH₃, with 3 further water molecules", "what_changes": "the etchant", "about": "These values are gathered from the members' own records, and the series may have further members that aren't given here. A pair of members is compared in the methods that have both. The methods disagree on it if two put it in opposite orders, each by more than any stated margin, and it's otherwise too close to tell if one is within that margin. Signs are counted likewise. A percentage is null where the mean size is within the margin. Agreement between methods doesn't show that they're right.", "quantities": [{"quantity": "the free-energy barrier at 25 °C, in kJ/mol, as the largest rise from the separate reactants, their complex or an intermediate", "methods_and_checks": ["Each cluster is a free molecule, whose name gives the bond that breaks after a dash, or as atoms 1 and 2 of its SMILES, and one step's rate isn't a film's etch rate. The functionals' values are def2-TZVPD single points by PySCF 2.15.1, in SMD water unless another continuum is named, on B3LYP-D4's structures, which a learned potential proposed, and with B3LYP-D4's vibrations. Any CCSD(T) is Psi4 1.11's DLPNO, with MP2's correction to the basis limit and ωB97M-V's solvation. The separate reactants are the cluster alone, and the etchant with its waters, each at 1 mol/L but for water, which is pure. Every method's barrier is along the path whose top is the lowest found by ωB97M-V, though it may start from a minimum beside that path, and every method's highest free energy is on that same path, which needn't be the lowest by the other methods. These calculations missed their check against measurements. ωB97M-V's barriers are 13 kJ/mol (17%) off on average for molecules in water, and order 49 of 53 clearly different pairs rightly, but its differences are about as far off as the measured ones are large. Against films' etch rates it's 27 kJ/mol (30%) off for Si, Ge and their compounds, and 44 (54%) too low for metals' oxides. It orders only 24 of 35 clear pairs of films rightly, and wrongly makes nitride faster than silica in dilute HF, and Ge slower than Si in H₂O₂.", {"for": ["OH⁻"], "about": "Water's own path also runs in such a bath, so a barrier above water's doesn't mean that this etchant slows the step."}, {"for": ["H₂O₂, as an oxidant", "HO₂⁻, as an oxidant", "peracetic acid, as an oxidant"], "about": "In our oxidations by peroxides, ωB97M-V is on average 14 kJ/mol (about 12% of the barrier) above CCSD(T) at 100 highest saddles whose O–O is over 1.7 Å, by up to 49, but on average level with it at 292 shorter ones. So a barrier with a long O–O is probably too high, and its choice between two mechanisms with unlike O–O lengths is unreliable."}, {"for": ["H₂O₂, as an oxidant", "HO₂⁻, as an oxidant", "peracetic acid, as an oxidant"], "about": "The products' complex is the lowest oxidised form that was found, which may lie further steps beyond the last saddle."}]}, {"quantity": "the path's highest free energy above the separate reactants at 25 °C, in kJ/mol", "methods_and_checks": ["Each cluster is a free molecule, whose name gives the bond that breaks after a dash, or as atoms 1 and 2 of its SMILES, and one step's rate isn't a film's etch rate. The functionals' values are def2-TZVPD single points by PySCF 2.15.1, in SMD water unless another continuum is named, on B3LYP-D4's structures, which a learned potential proposed, and with B3LYP-D4's vibrations. Any CCSD(T) is Psi4 1.11's DLPNO, with MP2's correction to the basis limit and ωB97M-V's solvation. The separate reactants are the cluster alone, and the etchant with its waters, each at 1 mol/L but for water, which is pure. Every method's barrier is along the path whose top is the lowest found by ωB97M-V, though it may start from a minimum beside that path, and every method's highest free energy is on that same path, which needn't be the lowest by the other methods. These calculations missed their check against measurements. ωB97M-V's barriers are 13 kJ/mol (17%) off on average for molecules in water, and order 49 of 53 clearly different pairs rightly, but its differences are about as far off as the measured ones are large. Against films' etch rates it's 27 kJ/mol (30%) off for Si, Ge and their compounds, and 44 (54%) too low for metals' oxides. It orders only 24 of 35 clear pairs of films rightly, and wrongly makes nitride faster than silica in dilute HF, and Ge slower than Si in H₂O₂.", {"for": ["OH⁻"], "about": "Water's own path also runs in such a bath, so a barrier above water's doesn't mean that this etchant slows the step."}, {"for": ["H₂O₂, as an oxidant", "HO₂⁻, as an oxidant", "peracetic acid, as an oxidant"], "about": "In our oxidations by peroxides, ωB97M-V is on average 14 kJ/mol (about 12% of the barrier) above CCSD(T) at 100 highest saddles whose O–O is over 1.7 Å, by up to 49, but on average level with it at 292 shorter ones. So a barrier with a long O–O is probably too high, and its choice between two mechanisms with unlike O–O lengths is unreliable."}, {"for": ["H₂O₂, as an oxidant", "HO₂⁻, as an oxidant", "peracetic acid, as an oxidant"], "about": "The products' complex is the lowest oxidised form that was found, which may lie further steps beyond the last saddle."}], "members": [{"member": "water", "ωB97M-V": 73.0, "PBE0-D3(BJ)": 70.2, "r²SCAN-D4": 63.9, "LC-ωPBE-D3(BJ)": 69.9, "CCSD(T)": 81.9, "ωB97M-V in C-PCM": 79.7}, {"member": "OH⁻", "ωB97M-V": 57.8, "PBE0-D3(BJ)": 61.8, "r²SCAN-D4": 55.0, "LC-ωPBE-D3(BJ)": 65.6, "CCSD(T)": 62.7, "ωB97M-V in C-PCM": 58.4}, {"member": "HF", "ωB97M-V": 21.3, "PBE0-D3(BJ)": 24.7, "r²SCAN-D4": 21.1, "LC-ωPBE-D3(BJ)": 18.8, "CCSD(T)": 29.5, "ωB97M-V in C-PCM": 30.6}, {"member": "F⁻", "ωB97M-V": 59.6, "PBE0-D3(BJ)": 61.3, "r²SCAN-D4": 55.8, "LC-ωPBE-D3(BJ)": 76.7, "CCSD(T)": 66.4, "ωB97M-V in C-PCM": 62.0}, {"member": "HF₂⁻", "ωB97M-V": 49.0, "PBE0-D3(BJ)": 57.0, "r²SCAN-D4": 42.3, "LC-ωPBE-D3(BJ)": 62.0, "CCSD(T)": 63.2, "ωB97M-V in C-PCM": 58.4}, {"member": "H₂O₂, as an oxidant", "ωB97M-V": 48.1, "PBE0-D3(BJ)": 46.9, "r²SCAN-D4": 39.0, "LC-ωPBE-D3(BJ)": 55.6, "CCSD(T)": 56.1, "ωB97M-V in C-PCM": 52.6}, {"member": "HO₂⁻, as an oxidant", "ωB97M-V": 50.7, "PBE0-D3(BJ)": 54.1, "r²SCAN-D4": 47.7, "LC-ωPBE-D3(BJ)": 65.6, "CCSD(T)": 54.5, "ωB97M-V in C-PCM": 51.0}, {"member": "peracetic acid, as an oxidant", "ωB97M-V": 35.8, "PBE0-D3(BJ)": 34.3, "r²SCAN-D4": 31.3, "LC-ωPBE-D3(BJ)": 33.5, "ωB97M-V in C-PCM": 46.2}], "agreement": {"margin": 4.0, "all methods": {"on_each_member's_sign": {"agree": 8, "disagree": 0}, "on_each_pair's_order": {"agree": 20, "disagree": 2, "too_close_to_tell": 6}}, "PBE0-D3(BJ) against ωB97M-V": {"on_each_member's_sign": {"agree": 8, "disagree": 0}, "on_each_pair's_order": {"agree": 24, "disagree": 0, "too_close_to_tell": 4}, "mean_difference": 1.87, "mean_absolute_difference_as_percent_of_the_mean_size": 6.6, "mean_absolute_difference_in_changes_between_members_as_percent_of_their_mean_size": 23.2}, "r²SCAN-D4 against ωB97M-V": {"on_each_member's_sign": {"agree": 8, "disagree": 0}, "on_each_pair's_order": {"agree": 24, "disagree": 0, "too_close_to_tell": 4}, "mean_difference": -4.9, "mean_absolute_difference_as_percent_of_the_mean_size": 9.9, "mean_absolute_difference_in_changes_between_members_as_percent_of_their_mean_size": 20.6}, "LC-ωPBE-D3(BJ) against ωB97M-V": {"on_each_member's_sign": {"agree": 8, "disagree": 0}, "on_each_pair's_order": {"agree": 21, "disagree": 1, "too_close_to_tell": 6}, "mean_difference": 6.55, "mean_absolute_difference_as_percent_of_the_mean_size": 17.3, "mean_absolute_difference_in_changes_between_members_as_percent_of_their_mean_size": 53.7}, "ωB97M-V in C-PCM against ωB97M-V": {"on_each_member's_sign": {"agree": 8, "disagree": 0}, "on_each_pair's_order": {"agree": 22, "disagree": 0, "too_close_to_tell": 6}, "mean_difference": 5.45, "mean_absolute_difference_as_percent_of_the_mean_size": 11.0, "mean_absolute_difference_in_changes_between_members_as_percent_of_their_mean_size": 26.9}, "CCSD(T) against ωB97M-V": {"on_each_member's_sign": {"agree": 7, "disagree": 0}, "on_each_pair's_order": {"agree": 15, "disagree": 0, "too_close_to_tell": 6}, "mean_difference": 7.83, "mean_absolute_difference_as_percent_of_the_mean_size": 15.2, "mean_absolute_difference_in_changes_between_members_as_percent_of_their_mean_size": 21.7}}}, {"quantity": "the free energy of the whole reaction with the neutral reagent, between separate molecules with no explicit water at 25 °C, in kJ/mol", "methods_and_checks": ["Each cluster is a free molecule, whose name gives the bond that breaks after a dash, or as atoms 1 and 2 of its SMILES, and one step's rate isn't a film's etch rate. The functionals' values are def2-TZVPD single points by PySCF 2.15.1, in SMD water unless another continuum is named, on B3LYP-D4's structures, which a learned potential proposed, and with B3LYP-D4's vibrations. Any CCSD(T) is Psi4 1.11's DLPNO, with MP2's correction to the basis limit and ωB97M-V's solvation. The separate reactants are the cluster alone, and the etchant with its waters, each at 1 mol/L but for water, which is pure.", "Against eight measured equilibria, ωB97M-V's net reactions are 28 kJ/mol (109%) too favourable for the four in which HF replaces a borate's OH, and 6 (47%) off on average for the rest.", {"for": ["HF"], "about": "Against the NBS tables (Wagman et al., J. Phys. Chem. Ref. Data 11, Suppl. 2, 1982), ωB97M-V in SMD hydrates a lone HF 14 kJ/mol (43%) too weakly, and a water 4 kJ/mol (16%) too strongly, which by itself makes the side with HF too high."}], "members": [{"member": "water", "ωB97M-V": -127.9, "PBE0-D3(BJ)": -106.2, "r²SCAN-D4": -121.4, "LC-ωPBE-D3(BJ)": -113.8, "CCSD(T)": -122.6, "ωB97M-V in C-PCM": -131.6}, {"member": "HF", "ωB97M-V": -174.0, "PBE0-D3(BJ)": -150.6, "r²SCAN-D4": -168.6, "LC-ωPBE-D3(BJ)": -159.7, "CCSD(T)": -167.4, "ωB97M-V in C-PCM": -174.7}, {"member": "H₂O₂, as an oxidant", "ωB97M-V": -547.3, "PBE0-D3(BJ)": -519.9, "r²SCAN-D4": -536.2, "LC-ωPBE-D3(BJ)": -535.6, "CCSD(T)": -556.2, "ωB97M-V in C-PCM": -548.9}, {"member": "peracetic acid, as an oxidant", "ωB97M-V": -550.7, "PBE0-D3(BJ)": -520.9, "r²SCAN-D4": -530.0, "LC-ωPBE-D3(BJ)": -540.0, "CCSD(T)": -556.8, "ωB97M-V in C-PCM": -550.3}], "agreement": {"margin": 4.0, "all methods": {"on_each_member's_sign": {"agree": 4, "disagree": 0}, "on_each_pair's_order": {"agree": 5, "disagree": 1}}, "PBE0-D3(BJ) against ωB97M-V": {"on_each_member's_sign": {"agree": 4, "disagree": 0}, "on_each_pair's_order": {"agree": 5, "disagree": 0, "too_close_to_tell": 1}, "mean_difference": 25.6, "mean_absolute_difference_as_percent_of_the_mean_size": 7.3, "mean_absolute_difference_in_changes_between_members_as_percent_of_their_mean_size": 1.7}, "r²SCAN-D4 against ωB97M-V": {"on_each_member's_sign": {"agree": 4, "disagree": 0}, "on_each_pair's_order": {"agree": 5, "disagree": 0, "too_close_to_tell": 1}, "mean_difference": 10.9, "mean_absolute_difference_as_percent_of_the_mean_size": 3.1, "mean_absolute_difference_in_changes_between_members_as_percent_of_their_mean_size": 3.1}, "LC-ωPBE-D3(BJ) against ωB97M-V": {"on_each_member's_sign": {"agree": 4, "disagree": 0}, "on_each_pair's_order": {"agree": 5, "disagree": 0, "too_close_to_tell": 1}, "mean_difference": 12.7, "mean_absolute_difference_as_percent_of_the_mean_size": 3.6, "mean_absolute_difference_in_changes_between_members_as_percent_of_their_mean_size": 0.8}, "CCSD(T) against ωB97M-V": {"on_each_member's_sign": {"agree": 4, "disagree": 0}, "on_each_pair's_order": {"agree": 5, "disagree": 0, "too_close_to_tell": 1}, "mean_difference": -0.775, "mean_absolute_difference_as_percent_of_the_mean_size": 1.9, "mean_absolute_difference_in_changes_between_members_as_percent_of_their_mean_size": 3.5}, "ωB97M-V in C-PCM against ωB97M-V": {"on_each_member's_sign": {"agree": 4, "disagree": 0}, "on_each_pair's_order": {"agree": 5, "disagree": 0, "too_close_to_tell": 1}, "mean_difference": -1.4, "mean_absolute_difference_as_percent_of_the_mean_size": 0.5, "mean_absolute_difference_in_changes_between_members_as_percent_of_their_mean_size": 0.8}}}]}